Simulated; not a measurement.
{"formula": "K4Na2Si6O15", "space_group": "C2/c", "property": "point defect", "of": {"defect": "Al on Si's site", "site": ["Si", "8f", 0.1507, 0.1076, 0.5007]}, "method": {"name": "r²SCAN supercell at one k-point, searched from several starting structures in PBEsol, corrected for its size, and set against HSE06's band edges", "program": "VASP 6.6.1, with our DFT code for the band edges and the permittivity, and pydefect 0.10.1 for the correction", "known_error": "Twenty-four acceptors' levels were 0.26 eV from measured ones on average, and mostly too deep; formation energies were 0.5 eV off for Schottky and Frenkel pairs, nearly all in halides, and a like calculation of neutral oxygen vacancies was 0.8 eV off."}, "notes": ["Only the nearest neighbours are listed, so longer bonds may be left out.", "The remaining notes are on the crystal's structure and ground state.", "The gap in r²SCAN is typically 20 to 30% too narrow, by our tests."], "caution": "Some of these results are doubtful; see the notes after them.", "values": {"stable_charges": null, "transition_levels": null, "formation_energy_with_fermi_level_at_valence_band_top_eV": null, "formation_energy_with_fermi_level_in_mid_gap_eV": null}, "structure": {"cell": {"a": 19.759, "b": 7.329, "c": 12.685, "beta": 117.91}, "sites": [["K", "8f", 0.0634, 0.1257, 0.1686], ["K", "8f", 0.2479, 0.3167, 0.1634], ["Na", "8f", 0.0813, 0.4121, 0.5904], ["Si", "8f", 0.0665, 0.2463, 0.887], ["Si", "8f", 0.1507, 0.1076, 0.5007], ["Si", "8f", 0.1746, 0.4531, 0.3856], ["O", "4e", 0, 0.7249, 0.25], ["O", "8f", 0.0422, 0.3157, 0.9815], ["O", "8f", 0.0867, 0.0254, 0.8961], ["O", "8f", 0.1321, 0.3089, 0.435], ["O", "8f", 0.1441, 0.1144, 0.6194], ["O", "8f", 0.1457, 0.3434, 0.9021], ["O", "8f", 0.1596, 0.4164, 0.2545], ["O", "8f", 0.234, 0.04, 0.5144]], "relaxed_in": "r²SCAN", "starting_structure": "a measured one from the Crystallography Open Database"}, "ground_state": {"method": "r²SCAN", "program": "our DFT code", "energy_above_hull_meV_per_atom": 4, "magnetic_order": "none"}, "notes_on_the_results": {"notes": ["Charges from +1 to −1 were calculated, in a supercell of 108 atoms whose images lie 10.5 Å apart. There, at one mean-value k-point, away from Γ, VASP relaxed eleven defect structures with PBEsol, and then, with r²SCAN, the best at each charge that the defect held. A relaxation stops, often at its first step in the second functional, once it is predicted to gain under 4 meV more in the first or 8 meV in the second, and that gain is counted. One that runs out of steps may have up to 50 meV left. The size correction (after Kumagai and Oba) uses a static permittivity of 5.1 to 6.9 by axis. Of three sites it is on the one that is lowest at a charge of −1, by 0.02 and 0.11 eV in PBEsol. Its other charges were started only there, and on another site its levels may differ.", "The band edges are HSE06's, by our DFT code, 6.0 eV apart. Aligned by the mean electrostatic potential, HSE06's valence-band top lies 0.82 eV below r²SCAN's, and its conduction-band bottom 0.27 eV above r²SCAN's, whose gap is 4.90 eV with the supercell's settings. Unless it is said below, a deep level stays put while those edges move, so its depth changes by that edge's shift.", "The defect's levels aren't settled, since at a charge of +1 the whole cell rearranged. Started from the same rearrangement, the perfect supercell gains nothing that matters in PBEsol, so the rearrangement is the defect's own, and reaches too far for this cell.", "The study goes on without counting those runs of the defect, so none of the numbers below is settled. As the Fermi level rises through the gap, the defect's charge goes from 0 to −1. (0/−1) lies 1.86 eV above the valence-band top and 4.13 eV below the conduction-band bottom. A missing state could only deepen the acceptor level.", "At a charge of −1, it has 4 O at 1.69 to 1.77 Å, where Si had 4 O at 1.57 to 1.66 Å. At a charge of 0, with one unpaired electron and 82% of the atoms' spin on one O, it has 4 O at 1.72 to 1.78 Å, where Si had 4 O at 1.57 to 1.66 Å.", "Formation energy, not settled: 1.00 eV with the Fermi level in mid-gap (2.13 eV at the valence-band top and −2.00 eV at the conduction-band bottom), under the conditions of growth that favour the defect most, with chemical potentials, counted from the elements at 0 K, of −7.20 eV for Al and −7.18 eV for Si, in equilibrium with O₂ gas at 1000 K and 1 bar, solid KNaSi₂O₅ from the Materials Project, solid K₂Si₂O₅ (structure by analogy), solid KAlSiO₄ from the Materials Project and solid KNaSiO₃ (structure by analogy). Where the energy is below zero, the defect would form until it had moved the Fermi level. These energies put the crystal 4 meV per atom above its competing phases of other formulas, which is within the functional's error, so it is taken as level with them, which narrows the chemical potentials' range or fixes them.", "At a charge of 0 the defect can capture an electron from the conduction-band bottom, which frees 4.13 eV. Its luminescence isn't settled, since its levels aren't, so these numbers are only for information. The atoms then move, by 3.0 amu^½ Å in mass-weighted distance, and give 1.25 eV to phonons, so the emission peaks at 2.87 eV. Of that relaxation, 0.42 eV is the correction for the cell's size, mostly for the ions' polarisation beyond it. The motion and its forces are only those within the cell. By the forces that set off that motion, the phonons' mean energy is 68 meV, and so the Huang–Rhys factor is 19. That makes the band 0.69 eV wide at half its height in the cold, and 0.74 eV at 300 K. The two states' parabolas cross 1.6 eV up, which is the classical barrier to capture without light. Any error in HSE06's gap passes into these energies.", "At a charge of +1 at least one starting structure didn't settle, or rearranged the whole cell, and is left out.", "These further numbers aren't settled. Another state at a charge of +1 isn't counted, since the whole cell rearranged. If it is counted, then by r²SCAN's own states, at +1, 0 and −1, the uncounted state at a charge of +1 misses being stable by 0.08 eV."]}, "run_times": {"this_property": ["Our DFT code, r²SCAN single point (54 atoms, 16 k-points): 23 s on 4 vCPUs (AMD EPYC).", "Our DFT code, HSE06 single point with band energies (54 atoms, 12 k-points, bands at 2 k-points): 6.3 min on 32 vCPUs (Intel Xeon).", "Our DFT code, r²SCAN single point with band energies (54 atoms, 30 k-points, bands at 4 k-points): 27 s on 4 vCPUs (Intel Xeon 6975P-C).", "Our DFT code, r²SCAN DFPT Γ-point phonons, permittivity and Born charges with their ground state (54 atoms, 16 k-points, further k-points of its own for the field's response): 2.1 min on 16 vCPUs (AMD EPYC).", "pydefect, finite-size charge corrections, 14 runs: 2 to 3 s each on 4 vCPUs (AMD EPYC), summing to 38 s.", "Its runs, timed or not, include those on the perfect crystal, and any on an element, but not those behind its hull of competing phases."]}}